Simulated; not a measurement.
{"formula": "Cr3RhIr4", "space_group": "I4/mmm", "property": "magnetocrystalline anisotropy and orbital moments", "method": {"name": "r²SCAN with spin–orbit coupling, in the projected form, by second variation, summed by tetrahedra", "program": "dft", "known_error": "On 20 ferromagnetic metals in our tests, given their measured structures and orders, it had the measured easy direction for 16 and the anisotropy constant within a factor of two for 10, but another order can reverse its sign. r²SCAN has no unique form for spins that can tilt. On 60 random magnets with small cells, in the DFT code but with smearing, older PAW data and coarser k-meshes, the spin–orbit part in its multicollinear form, which we trust less, differed from the projected form's by a median of 21%, and had the other sign for 6. In the projected form, second variation came within 10% of self-consistent runs for 56 of the 58 of those that had both."}, "notes": ["With so heavy an element, second variation can be a third off a self-consistent result.", "The anisotropy is for 0 K, and includes the dipolar energy. We haven't tested the orbital moments against measurements.", "The remaining notes are on the crystal's structure and ground state.", "r²SCAN can give a metal moments that are too large, or that the real one lacks, and can choose the wrong order.", "r²SCAN's large moments on Cr made several metals' volumes over 5% too large in our tests."], "values": {"anisotropy_constant_MJ_per_m3": -12.4, "anisotropy_energy_meV_per_magnetic_atom": -2.8, "easy_plane_at_right_angles_to": "c", "direction_is_clear_of_the_k_point_error": true, "orbital_moments_μB": {"spins along c": {"Cr1": 0.02, "Cr2": 0.011, "Rh": 0.044, "Ir": 0.054}, "spins along a": {"Cr1": 0.03, "Cr2": 0.062, "Rh": 0.055, "Ir": 0.046}}}, "structure": {"cell": {"a": 3.806, "c": 15.09}, "sites": [["Cr", "2a", 0, 0, 0], ["Cr", "4e", 0, 0, 0.2485], ["Rh", "2b", 0, 0, 0.5], ["Ir", "8g", 0, 0.5, 0.1256]], "relaxed_in": "r²SCAN", "starting_structure": "a calculated one from the Alexandria database"}, "ground_state": {"method": "r²SCAN", "program": "dft", "energy_above_hull_meV_per_atom": 0, "magnetic_order": "antiferromagnetic"}, "notes_on_the_results": {"notes": ["In the calculated order, spins are opposed in all of the Cr2–Cr2 pairs at 2.69 Å and in none of the Cr1–Cr2 pairs at 3.75 Å. An element's sites are numbered as they come in the structure. The real crystal's pattern can be another.", "Spin–orbit coupling is added to the collinear state by second variation. In r²SCAN the spin moments within atomic spheres are Cr1 ±2.55, Cr2 ±2.61, Rh ±0.46, Ir ±0.20 μB. The magnetic atoms are taken to be those of Cr1 and Cr2.", "The spins lie in the plane at right angles to c. Along c they cost 2.81 meV per magnetic atom more, so K = −12.37 MJ/m³, to within about 0.17 from the k-points and how they are summed.", "In meV per magnetic atom, the energy along a less that along c is made of −2.77 from spin–orbit coupling in second variation with smearing, −0.07 from removing the smearing and +0.03 from the dipolar fields between the atoms (without a sample's shape). Half the change in each element's spin–orbit energy is Cr +0.26, Rh −0.20, Ir −2.74. That splits what two elements cause together equally between them, and would add up to the first part if second order were exact.", "Orbital moments are means over a site's atoms, projected on orthogonalised (Löwdin) atomic orbitals, in second variation, and positive where parallel to the atom's spin.", "The dipolar part is summed over the spin density of the run without spin–orbit coupling. It leaves out each atom's field on itself, taking an atom to be all the points that lie nearest to it.", "In its projected form, r²SCAN sees the spin density only along the direction that is being tested, so a tilt of the spins away from that direction has no exchange field.", "The finest k-mesh has 1,600 points. The directions' energies are summed on it by tetrahedra, which have no smearing but converge more slowly with the k-mesh. The density, the spin and orbital moments and the elements' shares have a Gaussian smearing of 0.1 eV. The PAW data and the cutoff, of 627 eV, are the defaults of the DFT code."]}, "run_times": {"this_property": ["r²SCAN single point (16 atoms, 200 k-points, spin-polarised): 80 s on 8 vCPUs (Intel Xeon).", "NumPy and SciPy, dipolar sum over the spin density: 10 s on 8 vCPUs (Intel Xeon).", "r²SCAN single point with force-theorem magnetic anisotropy, continued from the converged state (16 atoms, 200 k-points, 1,600-point k-mesh for the non-self-consistent bands, spin-polarised): 12 min on 8 vCPUs (Intel Xeon).", "Together these used 1.9 vCPU-hours."]}}